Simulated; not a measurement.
{"material": "PdAl", "structure_type": "space group Pm-3m", "space_group": "Pm-3m (221)", "method": "Plane-wave PAW DFT, on a perfect, fully ordered crystal. r²SCAN, PBEsol and RPBE each relaxed it at 0 K within its space group, and searched its primitive cell for a lower electronic or magnetic state. Each keeps its own lattice. The main method is r²SCAN, whose lattice and moments any further method takes, with no such search. Spin–orbit coupling is left out unless it's named. Each film or square line is a flawless single crystal at 295 K, with the bulk's bands, and with walls that are assumed to scatter every electron diffusely. Grain boundaries, liners, surface states and confinement are left out, so the narrowest widths only show that model's limit. It's solved in the relaxation-time approximation, in which each state takes the transport time of the nearest patch of the Fermi surface in the bulk's full Boltzmann solution for scattering by phonons. A mean is over 192 evenly spread orientations, as for long grains in series.", "lab_check": "This model passed its lab check on elemental metals' films. With diffuse faces the main method differed from 16 measured rises in resistivity of thin single-crystal films, of 6 elemental metals and nearly all from one laboratory, by 39% on average (12 too low), where our limit for passing is 50%, and gave about half of the one magnet's. It differed from 12 less certain values by a factor of 1.5 on average. An earlier study of this model missed a stricter limit on more films. Lines are unchecked. No compound has a firm check.", "conventional_cell_by_method": {"r²SCAN": {"a_A": 3.052}, "PBEsol": {"a_A": 3.0425}, "RPBE": {"a_A": 3.0981}}, "primitive_cell_in_r²SCAN": {"vectors_A": [[3.052, 0.0, 0.0], [0.0, 3.052, 0.0], [0.0, 0.0, 3.052]], "fractional_sites": [["Pd", 0.0, 0.0, 0.0], ["Al", 0.5, 0.5, 0.5]]}, "largest_difference_from_a_fuller_solution_on_the_Cartesian_axes_at_5_to_20_nm_percent": {"r²SCAN": 0.7, "PBEsol": 0.7, "RPBE": 0.7, "r²SCAN with spin–orbit coupling": 0.7}, "widths_nm": [2, 3, 4, 5, 7, 10, 15, 20, 30, 50], "mean_resistivity_uohm_cm": {"r²SCAN": {"bulk": 7.24, "film": [25.5, 20.2, 17.4, 15.6, 13.4, 11.7, 10.3, 9.51, 8.74, 8.11], "line": [48.2, 35.0, 28.3, 24.3, 19.6, 16.0, 13.1, 11.6, 10.2, 8.95]}, "PBEsol": {"bulk": 7.68, "film": [26.0, 20.7, 17.9, 16.1, 13.9, 12.2, 10.7, 9.97, 9.19, 8.56], "line": [48.4, 35.4, 28.7, 24.7, 20.0, 16.4, 13.6, 12.1, 10.6, 9.4]}, "RPBE": {"bulk": 8.36, "film": [27.2, 21.7, 18.7, 16.9, 14.6, 12.8, 11.4, 10.6, 9.84, 9.22], "line": [50.0, 36.6, 29.7, 25.6, 20.8, 17.1, 14.2, 12.7, 11.3, 10.1]}, "r²SCAN with spin–orbit coupling": {"bulk": 7.46, "film": [25.9, 20.5, 17.7, 15.8, 13.7, 11.9, 10.5, 9.74, 8.96, 8.34], "line": [48.6, 35.4, 28.6, 24.6, 19.8, 16.2, 13.3, 11.9, 10.4, 9.18]}}, "least_and_most_of_the_orientations_tried_in_r²SCAN_uohm_cm": {"film": {"5 nm": [14.4, 17.1], "10 nm": [10.9, 12.7], "20 nm": [9.0, 10.1]}, "line": {"5 nm": [22.7, 25.4], "10 nm": [14.9, 16.8], "20 nm": [11.0, 12.3]}}, "by_top_face_in_r²SCAN_uohm_cm": {"(001), with the current along [100]": {"film": {"5 nm": 17.1, "10 nm": 12.7, "20 nm": 10.1}, "line": {"5 nm": 24.7, "10 nm": 16.8, "20 nm": 12.3}}, "(001), with the current at right angles to [100]": {"film": {"5 nm": 17.1, "10 nm": 12.7, "20 nm": 10.1}, "line": {"5 nm": 24.7, "10 nm": 16.8, "20 nm": 12.3}}, "(110), with the current along [001]": {"film": {"5 nm": 14.7, "10 nm": 11.5, "20 nm": 9.55}, "line": {"5 nm": 24.4, "10 nm": 16.5, "20 nm": 12.1}}, "(110), with the current at right angles to [001]": {"film": {"5 nm": 14.6, "10 nm": 10.9, "20 nm": 9.0}, "line": {"5 nm": 25.4, "10 nm": 16.4, "20 nm": 11.8}}, "(111), with the current along [10-1]": {"film": {"5 nm": 15.9, "10 nm": 11.7, "20 nm": 9.47}, "line": {"5 nm": 25.4, "10 nm": 16.4, "20 nm": 11.8}}, "(111), with the current at right angles to [10-1]": {"film": {"5 nm": 15.9, "10 nm": 11.7, "20 nm": 9.47}, "line": {"5 nm": 23.5, "10 nm": 15.6, "20 nm": 11.5}}}, "mean_resistivity_of_a_10_nm_line": {"range_across_methods_as_percent_of_their_mean": 7.1, "over_copper's_in_the_same_functional": {"r²SCAN": 1.97, "PBEsol": 2.05, "RPBE": 1.97, "r²SCAN with spin–orbit coupling": 2.0}}, "mean_resistivity_of_a_5_nm_line": {"range_across_methods_as_percent_of_their_mean": 5.4, "over_copper's_in_the_same_functional": {"r²SCAN": 1.67, "PBEsol": 1.72, "RPBE": 1.66, "r²SCAN with spin–orbit coupling": 1.69}}, "run_times": ["r²SCAN relaxation of the crystal, with a search for lower electronic states, in the DFT code (2 atoms): 22 s on 32 vCPUs (Intel Xeon).", "PBEsol relaxation of the crystal, with a search for lower electronic states, in the DFT code (2 atoms): 29 s on 32 vCPUs (AMD EPYC).", "RPBE relaxation of the crystal, with a search for lower electronic states, in the DFT code (2 atoms): 11 s on 32 vCPUs (AMD EPYC).", "r²SCAN phonons and phonon-limited resistivity, in the DFT code (2 atoms): 181 s on 32 vCPUs (Intel Xeon).", "PBEsol phonons and phonon-limited resistivity, in the DFT code (2 atoms): 30 s on one H100.", "RPBE phonons and phonon-limited resistivity, in the DFT code (2 atoms): 127 s on 32 vCPUs (AMD EPYC 9755).", "r²SCAN with spin–orbit coupling phonons and phonon-limited resistivity, in the DFT code (2 atoms): 571 s on 32 vCPUs (AMD EPYC 9755)."]}